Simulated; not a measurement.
{"formula": "Sc2CoPtC", "space_group": "P4/mmm", "property": "magnetic ordering temperature, exchange couplings and magnons", "method": {"name": "r²SCAN linear response, with a classical Monte Carlo", "program": "The DFT code and UppASD 6.0.2"}, "notes": ["The spins are turned slightly, with all the electrons free to relax, and the energy is mapped on E = −Σ J e·e over pairs of unit vectors, so a positive J favours parallel spins.", "The response is on a k-mesh of 1,372 points, with 62 empty bands and a smearing of 0.1 eV.", "The model leaves out anisotropy, which can hold a collinear order against a small gain.", "The Curie–Weiss temperature is much rougher than an ordering temperature, and can have the wrong sign where couplings compete.", "A coupling's neighbours are the number of such pairs that an atom of its first site has, on average.", "The values leave out spin–orbit coupling.", "The remaining notes are on the crystal's structure and ground state.", "r²SCAN puts the magnetic metals Cr, Fe and Co too low in energy beside many of their compounds, so one that has been made can seem unstable, most of all where that element is among its competing phases.", "r²SCAN can give a metal moments that are too large, or that the real one lacks, and can choose the wrong order."], "caution": "Some of these results are doubtful; see the notes after them.", "values": {"curie_temperature_K": null, "mean_field_temperature_K": null, "curie_weiss_temperature_K": 399, "model_keeps_the_order": false, "magnon_bandwidth_meV": null, "mean_spins_with_what_they_induce_μB": {"Co": 1.26}, "chief_couplings": [{"pair": "Co–Co", "distance_Å": 3.62, "neighbours": 2, "J_meV": -14.8}, {"pair": "Co–Co", "distance_Å": 5.8, "neighbours": 8, "J_meV": 2.9}, {"pair": "Co–Co", "distance_Å": 6.4, "neighbours": 4, "J_meV": 23.1}, {"pair": "Co–Co", "distance_Å": 7.24, "neighbours": 2, "J_meV": -16.7}, {"pair": "Co–Co", "distance_Å": 7.35, "neighbours": 8, "J_meV": 6.2}, {"pair": "Co–Co", "distance_Å": 10.86, "neighbours": 2, "J_meV": 9.4}]}, "structure": {"cell": {"a": 4.526, "c": 3.621}, "sites": [["Sc", "2e", 0, 0.5, 0.5], ["Co", "1a", 0, 0, 0], ["Pt", "1c", 0.5, 0.5, 0], ["C", "1b", 0, 0, 0.5]], "relaxed_in": "r²SCAN", "starting_structure": "a calculated one from the Alexandria database"}, "ground_state": {"method": "r²SCAN", "program": "dft", "energy_above_hull_meV_per_atom": 51, "magnetic_order": "ferromagnetic", "kind_of_order_is_decided_in_this_method": false}, "notes_on_the_results": {"notes": ["In this calculation it is a metal. The moment on Pt (0.14 μB) counts as induced, and not as a spin.", "All of one atom's couplings add up to: Co +103 meV. The model fades them out between 7 and 14 Å, and each sum is of the faded ones, though the chief couplings are given whole.", "Cooled in UppASD, the model ends in a spiral with a period of about 5.7 Å, 13 meV per spin below this order. That gain is 20.5% of the cooled state's energy. In that state the Co–Co pairs at 7.24 Å that are parallel in this order have a mean cosine of −0.94, and the Co–Co pairs at 7.35 Å that are parallel in this order have a mean cosine of −0.17.", "In a classical Monte Carlo (UppASD) the cooled state orders at 367 K, against 501 K in mean field. Since that state isn't the collinear order that was calculated, neither of its temperatures is given as a value. Couplings from small turns may not hold so far from the calculated order, so they suggest only that turning some spins would lower it.", "The remaining notes are on the crystal's structure and ground state.", "The magnetic order is undecided, since the lowest states are too close to rank with confidence."]}, "run_times": {"this_property": ["r²SCAN single point (5 atoms, 180 k-points, spin-polarised, light settings): 4 s on 4 vCPUs (AMD EPYC).", "r²SCAN single point with exchange couplings (5 atoms, 1,372 k-points, spin-polarised): 3.1 min on 16 vCPUs (AMD EPYC).", "UppASD, classical Heisenberg Monte Carlo temperature scan with the model's ground state (1 spin and 69 couplings per cell, supercells of some thousands of spins): 32 s on 16 vCPUs (Intel Xeon).", "Together these used 58 vCPU-minutes."]}}